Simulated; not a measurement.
{"formula": "LaAu4InAl2", "space_group": "R-3m", "property": "plasma frequency and Fermi velocity", "method": {"name": "r²SCAN", "program": "The DFT code and BoltzTraP2 26.3.1", "known_error": "In our tests on 28 metals, its plasma frequencies missed the measured ones by 13% in the median and were mostly too high, most of all in the magnets Fe and FeSn, at 1.7 and 2.6 times the measured."}, "notes": ["BoltzTraP2 interpolated the bands from 362 irreducible k-points. The sums over the Fermi surface are at 300 K, without spin–orbit coupling. The plasma frequency is Drude's, unscreened. All electrons are taken to have one mean free path λ, which isn't calculated. Correlations that make electrons heavier are left out."], "structure": {"cell": {"a": 4.373, "c": 30.158}, "sites": [["La", "3a", 0, 0, 0], ["Au", "6c", 0, 0, 0.1178], ["Au", "6c", 0, 0, 0.3974], ["In", "3b", 0, 0, 0.5], ["Al", "6c", 0, 0, 0.2456]], "relaxed_in": "r²SCAN", "starting_structure": "a calculated one from the Alexandria database"}, "values": {"plasma_frequency_eV": 5.07, "rms_fermi_velocity_1e5_m_per_s": 8.18, "resistivity_times_mean_free_path_1e-16_ohm_m2": 16.4, "lowest_plasma_frequency_eV": 2.89, "highest_plasma_frequency_eV": 5.87, "resistivity_times_mean_free_path_along_best_axis_1e-16_ohm_m2": 12.6, "resistivity_times_mean_free_path_along_worst_axis_1e-16_ohm_m2": 40.3}, "ground_state": {"method": "r²SCAN", "program": "dft", "energy_above_hull_meV_per_atom": 94, "magnetic_order": "none"}, "notes_on_the_results": {"notes": ["The plasma frequency is 5.87 eV in the ab plane and 2.89 along c, with a root mean square of 5.07. On their own k-mesh, these sums have 0.31 states per eV and atom at the Fermi level.", "The resistivity times λ is 12.6 × 10⁻¹⁶ Ω m² in the ab plane and 40.3 along c, with a harmonic mean of 16.4."]}, "run_times": {"this_property": ["r²SCAN single point with band energies (8 atoms, 338 k-points, bands at 60 k-points): 18 s on 4 vCPUs (Intel Xeon).", "r²SCAN single point with band energies, 4 runs (8 atoms, 338 k-points): from 11 s (bands at 362 k-points) to 26 s (bands at 320 k-points) on 16 vCPUs, summing to 67 s.", "BoltzTraP2, band interpolation and Boltzmann transport, 3 runs (8 atoms, 6 bands): from 7 s (60 irreducible k-points) to 12 s (144 irreducible k-points) on 4 vCPUs (AMD EPYC), summing to 30 s.", "Together these used 21 vCPU-minutes."]}}